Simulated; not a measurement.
{"formula": "Mn2Ga2S5", "space_group": "P-3m1", "property": "one free layer's structure and bands, and the energy to peel it off the crystal", "method": {"name": "r²SCAN+rVV10, with HSE06 for the gap that is marked so", "program": "dft", "known_error": "Layers with moments or a Hubbard U are all but untested against measurement, and in our tests of r²SCAN+rVV10 on others its exfoliation energies lay within the wide scatter of measurements for three crystals and 35% under the one measurement for a fourth, the gaps of 11 monolayers were on average a fifth narrower than tunnelling spectra give on a substrate (which itself narrows them), and the ionisation energies of three dichalcogenides were within 0.15 eV of the usual values on a substrate, so that with the narrow gaps their affinities came out 0.4 to 0.6 eV too large, while wide-gap BN's ionisation energy was 1.5 eV too small. Those tests were all without HSE06."}, "notes": ["The gap is called direct or indirect in the zone of the layer's magnetic cell.", "X lies along the layer's a, and Y along its b.", "The layer's values leave out spin–orbit coupling.", "The free layer keeps the order of spins that it has within the crystal, and no other was tried.", "The crystal's spins or orbitals distort it. The bulk structure given here averages that out, but the layer keeps it, and its strain and contacts are counted from the distorted crystal.", "The shortest contact between the crystal's layers is S–S.", "The layer was relaxed with about 14 Å of vacuum between its images, keeping its symmetry, and wasn't tested for distortions or unstable vibrations. Its cell is converged to about 0.3% by its stress, with any steps made between relaxations in fixed cells.", "The space group and the ground state are the bulk crystal's, as are the sizes of the errors in the later notes, though their warnings about the method hold for the layer too.", "The remaining notes are on the crystal's structure and ground state.", "Without a U, the gap in r²SCAN+rVV10 of a compound with moments on an open d shell can be several times too narrow.", "r²SCAN+rVV10 can choose the wrong magnetic order, or give one to a crystal that really has none."], "caution": "Some of these results are doubtful; see the notes after them.", "values": {"exfoliation_energy_meV_per_Å2": 16.3, "exfoliation_energy_meV_per_atom": 21, "layer_band_gap_eV": 0.93, "layer_gap_is_direct": false, "layer_least_direct_gap_eV": 1.16, "layer_valence_top_at": "Y", "layer_conduction_bottom_at": "Γ", "layer_band_gap_hse06_eV": 1.66, "layer_ionisation_energy_eV": 4.68, "layer_electron_affinity_eV": 3.75, "layer_magnetic_order": "antiferromagnetic", "layer_thickness_between_outermost_nuclei_Å": 12.05, "layer_strain_when_freed_percent": 0.0, "layer_spacing_in_the_crystal_Å": 15.22, "shortest_contact_between_layers_Å": 3.81}, "structure": {"free_layer": {"layer_group_in_its_standard_setting": "c2/m11", "cell": {"a": 3.675, "b": 6.352, "gamma": 90.0}, "columns": ["element", "x", "y", "height_Å", "moment_within_its_sphere_μB"], "atoms": [["Mn", 0.0, 0.1624, -1.5, -4.26], ["Mn", 0.5, 0.6624, -1.5, 4.26], ["Mn", 0.0, 0.8376, 1.5, 4.26], ["Mn", 0.5, 0.3376, 1.5, -4.26], ["Ga", 0.0, 0.8328, -5.026, 0.0], ["Ga", 0.5, 0.3328, -5.026, 0.0], ["Ga", 0.0, 0.1672, 5.026, 0.0], ["Ga", 0.5, 0.6672, 5.026, 0.0], ["S", 0.0, 0.1662, -6.027, 0.01], ["S", 0.5, 0.6662, -6.027, -0.01], ["S", 0.0, 0.8295, -2.838, 0.02], ["S", 0.5, 0.3295, -2.838, -0.02], ["S", 0.0, 0.5, 0.0, 0.0], ["S", 0.5, 0.0, 0.0, 0.0], ["S", 0.0, 0.1705, 2.838, -0.02], ["S", 0.5, 0.6705, 2.838, 0.02], ["S", 0.0, 0.8338, 6.027, -0.01], ["S", 0.5, 0.3338, 6.027, 0.01]], "relaxed_in": "r²SCAN+rVV10"}, "bulk_crystal": {"cell": {"a": 3.671, "c": 15.216}, "sites": [["Mn", "2d", "1/3", "2/3", 0.0985], ["Ga", "2d", "1/3", "2/3", 0.6698], ["S", "1a", 0, 0, 0], ["S", "2d", "1/3", "2/3", 0.3958], ["S", "2d", "1/3", "2/3", 0.8136]], "relaxed_in": "r²SCAN+rVV10", "starting_structure": "a calculated one from the Materials Project"}}, "ground_state": {"method": "r²SCAN+rVV10", "program": "dft", "energy_above_hull_meV_per_atom": 14, "magnetic_order": "antiferromagnetic"}, "notes_on_the_results": {"notes": ["Where the edges lie is less sure than the gap, since other valleys may come close.", "In HSE06, by the DFT code, at the same positions and without spin–orbit coupling, the layer's gap is 1.66 eV. The crystal's gap in HSE06 is 1.54 eV.", "The cell given is the layer's magnetic one, with 2 times the area of its chemical cell.", "The remaining notes are on the crystal's structure and ground state.", "In its magnetic order, a distortion shifts atoms by up to 0.03 Å, which is averaged out in the structure that is given."]}, "run_times": {"this_property": ["r²SCAN+rVV10 single point, 7 runs (18 atoms, spin-polarised): from 20 s (45 k-points, cell with vacuum) to 78 s (135 k-points) on 16 vCPUs, summing to 4.4 min.", "r²SCAN+rVV10 relaxation in a fixed cell, 3 runs (18 atoms, 45 k-points, spin-polarised, cell with vacuum, 3 steps): 42 to 94 s each on 16 vCPUs (AMD EPYC), summing to 3.0 min.", "r²SCAN+rVV10 single point with band energies, 2 runs (18 atoms, 45 k-points, spin-polarised, cell with vacuum): 40 s (bands at 20 k-points) and 81 s (bands at 80 k-points) on 16 vCPUs (Intel Xeon).", "HSE06 single point with band energies (18 atoms, 18 k-points, bands at 2 k-points, spin-polarised, cell with vacuum): 5.3 min on 32 vCPUs (Intel Xeon).", "HSE06 single point with band energies (18 atoms, 36 k-points, bands at 1 k-point, spin-polarised): 3.4 min on 16 vCPUs (AMD EPYC).", "Together these used 6.3 vCPU-hours."]}}